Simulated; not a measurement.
{"film": "amorphous Ga–Zn oxide (Ga:Zn = 2:1)", "defect": "an added H₂ molecule", "series": "H₂ molecules in amorphous Ga–Zn oxide (Ga:Zn = 2:1), from site to site", "method": "Plane-wave PAW DFT in our DFT code, at the one k-point (¼, ¼, ¼) and at the film's own fixed lattice. r²SCAN found the structures, with the middle of a smooth cutoff at 330 eV in the searches and then at 540 eV. HSE06, DD-PBE0 and HISS are single points at those structures, at 510 eV. DD-PBE0 has 1/ε∞ = 0.313 of exact exchange, by the film's calculated ε∞, and HISS is a double range-separated hybrid. An even number of electrons was relaxed without spin, and then tested for a lower magnetic state in r²SCAN, but in the hybrids only at saddles with a narrow gap. \"HSE06, relaxed\" is no single point, but has each structure converged again in HSE06. At each charge DFT relaxed starting structures about the site, and for a full shell that stayed there a learned potential proposed more. The lowest form at the site was taken, which needn't be the lowest in the cell. Where hops were searched, it then settled, step by step, into any lower minimum that it reaches with its electrons kept, either over less than 0.2 eV or, if that minimum is no hop away, by a way no higher than its lowest hop. Values are for the settled form unless they say otherwise. Only intact H₂ was searched, and a split pair may lie lower. Its turning is treated as a harmonic vibration, which is crude in a wide void. A formation energy has the Fermi level at the conduction edge, counts O from ½O₂ and H from ½H₂ at rest, and has Kumagai and Oba's correction for a charge's images. A level (q/q′) is the Fermi level at which those charges tie. Levels are counted from the same method's conduction edge in the perfect cell, with its atoms at rest, so a negative one is in the gap and a positive one in the band. That edge is at Γ, from a 2×2×2 mesh. Electrons that spread over more than a quarter of the atoms are the band's, and give no value. Atoms' shares and charges, lengths and harmonic wavenumbers are r²SCAN's. A free energy adds the ideal gas and three modes for each atom that comes or goes, and no other change in the film's vibrations or edges. To see whether the glass itself had relaxed, each full shell's form was undone, with any missing O put back in the best of up to 25 holes. A form one hop away wasn't, and may include such a gain. It's the end of one of the lowest few hops, and others may end lower. In, Ga and Zn count as bonded to O within 2.65, 2.35 and 2.5 Å, and to H within 2.45, 2.2 and 2.25. A bond to O is broken or made if it passes that by 0.15 Å on both sides. Coordinates are in Å from the O, the vacant site, the H or the middle of two H.", "film's_making": "The film is modelled by 8 cubic, periodic and stoichiometric cells of 168 atoms, with no surface and no hydrogen of their own. A learned potential cooled each from a melt, at 10 K/ps from 1,900 to 700 K, at no pressure. r²SCAN relaxed the cells to zero pressure, though a cube keeps a shear stress of about 1 GPa, and aged them: it put a vacancy (neutral, and +2) or a proton at each O, or a hydride beside each metal atom, relaxed, undid that and relaxed again, and kept any form that was over 0.04 eV lower with no O–O or metal–metal bond. A wider search can still find lower ones. A sputtered or ALD film isn't made so, and its structure may differ.", "known_errors": "At 34 sites r²SCAN's search was repeated with twice the effort and another seed. Of their 60 forms, 49 kept their energy within 0.05 eV. Seven came out lower, by up to 0.4 eV (about 30% of r²SCAN's gap), and four higher, by up to 0.75. Forms in five compositions were relaxed again in cells eight times as large, in r²SCAN at the lower cutoff and with no new search. Some bare vacancies then gave their electrons to the band, and fell by 0.4 to 1.5 eV (30% of r²SCAN's gap or more), so the small cell can hold forms that a film wouldn't. They were all three neutral ones whose filled level lay within 0.3 eV of the conduction edge, three of 13 from there to 0.7, and seven of nine at +1 within 0.6, but none of 13 deeper forms. With electrons kept at the defect, 39 levels moved by 0.05 eV (root mean square; 4% of that gap), and 81 formation energies by 0.06, but 20 others, in which more than five atoms move over 0.5 Å, by 0.18 (15%). At the same structures, 16 r²SCAN levels differed in VASP by 0.04 eV, and 40 formation energies by 0.07 (root mean squares; 3 and 5% of the gap). From each method's conduction edge, 29 levels lay on average 0.57 eV higher in r²SCAN than in the RPA with G₀W₀'s edge, and 0.40 higher in HSE06 (19 and 14% of G₀W₀'s gap). DD-PBE0's and HISS's differed from the RPA's by 2 and 5% of it (root mean squares), though their gaps are 17% wider.", "lab_check": "We found no measured energy of H₂ in such a film, so that is unchecked. In crystalline ZnO, r²SCAN's harmonic H–H stretch was 1.4% under the one that measured lines imply.", "cell": {"atoms": "Ga48 Zn24 O96", "side_Å": 12.83, "film's_density_g/cm³": 5.08}, "site": "cell 1, site 148, an O that was chosen beside its cell's widest void", "cell's_gap_eV": {"r²SCAN": 2.09, "HSE06": 3.31, "DD-PBE0": 4.66, "HISS": 4.27, "HSE06, relaxed": 3.34}, "charges": [{"charge": "0", "starting_structures": "33, of which 2 went to another place or bonding", "hydrogen_is": "H₂", "hydrogen": [{"nearest_O_Å": 2.843, "other_H_Å": 0.746, "Bader_charge_e": 0.0}, {"nearest_O_Å": 2.646, "other_H_Å": 0.746, "Bader_charge_e": 0.0}], "from_the_chosen_site_Å": 3.02, "film's_change": {"furthest_move": "O by 0.08 Å"}, "atoms_within_3.5_Å_xyz": "H 0.10 0.35 0.08; H -0.10 -0.35 -0.08; O -2.15 1.76 -0.95; O -0.32 -2.92 -0.66; O 2.65 -1.52 -0.24; O 1.68 0.26 2.58; Ga 2.78 -0.65 1.36; Ga 1.50 -2.82 -0.79; Zn -2.20 2.30 0.87; O 1.04 -2.39 2.05; O -2.28 -2.24 0.98; O -2.26 -1.38 -2.18; Ga -2.46 -0.94 2.25; Ga 0.55 -1.05 3.26; O -3.05 0.64 1.57", "H's_wavenumbers_cm⁻¹": [4347, 343, 310, 270, 179, 115], "formation_energy_eV": {"r²SCAN": -0.05, "HSE06": 0.04, "DD-PBE0": 0.03, "HISS": 0.01, "HSE06, relaxed": 0.04}, "to_add_for_a_free_energy_eV": {"for its H, against 0.05 bar of H₂": {"100 °C": 0.49, "250 °C": 0.67, "400 °C": 0.83}}}], "note_on_the_runs": "A run of rough relaxations has up to four, with the time of all and the steps of the longest.", "run_times": ["rough r²SCAN relaxations of a search, in our DFT code, 10 runs (168 to 170 atoms): 75 to 1,174 s each on 4 vCPUs (AMD EPYC, Intel Xeon).", "relaxations with a learned potential, and not DFT (170 atoms): 7 s on one shared H100.", "r²SCAN relaxation and single point, in our DFT code (170 atoms): 318 s on 8 vCPUs (AMD EPYC 9755).", "single points in HSE06, DD-PBE0, HISS, with the search for lower states, in our DFT code (170 atoms): 1,982 s on 16 vCPUs (AMD EPYC 9755).", "HSE06 relaxation and single point, in our DFT code (170 atoms): 885 s on 16 vCPUs (AMD EPYC 9755).", "r²SCAN force constants by finite differences, in our DFT code (170 atoms): 587 s on 8 vCPUs (AMD EPYC 9755).", "the molecule H₂ in each method, in our DFT code (2 atoms): 56 s on one H200.", "rough r²SCAN relaxations of a search, in our DFT code (168 atoms): 7 s on one H200.", "r²SCAN relaxation and single point, in our DFT code (168 atoms): 11 s on one H200.", "single points in HSE06, DD-PBE0, HISS, with the search for lower states, in our DFT code (168 atoms): 36 s on one H200.", "HSE06 relaxation and single point, in our DFT code (168 atoms): 18 s on one H200.", "single points in r²SCAN, HSE06, DD-PBE0, HISS, with the search for lower states, in our DFT code (168 atoms): 130 s on one H200.", "single points in HSE06, with the search for lower states, in our DFT code (168 atoms): 34 s on one H200."]}